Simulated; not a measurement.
{"formula": "Fe3B", "space_group": "Pnma", "property": "magnetic ground state among collinear orders", "method": {"name": "r²SCAN", "program": "dft", "known_error": "On metals of V to Ni other than oxides and halides in our tests, it told rightly whether a magnet has a net moment or is an antiferromagnet in 82 of 96, made strong magnets' net moments 14% too large on average, and gave moments to 13 of 22 that have no magnetic order. Its competing phases and elements may have used any of our builds. Put on one zero, their energies agreed within 0.13 meV per atom in nine of ten, but about one magnetic run in fifty ended in another state."}, "notes": ["The moments are spins alone, and a site's is that within a sphere whose radius is about 0.4 of its atom's shortest bond.", "A label such as Fe1 counts that element's sites, in the structure's order.", "Moments that are too large can reverse the polarisation's sign, as they do in iron.", "A crystal with this formula and space group has been made, but this one began from another, predicted structure, and needn't have the same arrangement of atoms.", "r²SCAN puts the magnetic metals Cr, Fe and Co too low in energy beside many of their compounds, so one that has been made can seem unstable, most of all where that element is among its competing phases.", "In our tests r²SCAN made most magnetic metals' net moments too large, a few by over half. A weak moment can be several times too large, and even a large one may not be real."], "caution": "Some of these results are doubtful; see the notes after them.", "values": {"magnetic_order": "ferromagnetic", "kind_of_order_is_decided_in_this_method": true, "net_moment_μB_per_formula_unit": 7.16, "magnetisation_T": 2.09, "site_moments_μB": {"Fe1": 2.53, "Fe2": 2.4, "Fe3": 2.53, "B": -0.21}, "spin_polarisation_at_fermi_level_percent": -32, "list_of_orders": [{"order": "parallel spins", "energy_meV_per_magnetic_atom": 0}, {"order": "spins opposed in all of the Fe2–Fe3 pairs at 2.37 Å, none at 2.41 Å, none of the Fe3–Fe3 pairs at 2.46 Å and none of the Fe1–Fe2 pairs at 2.55 Å", "energy_meV_per_magnetic_atom": 106}, {"order": "spins opposed in none of the Fe2–Fe3 pairs at 2.37 Å, none at 2.41 Å, all of the Fe3–Fe3 pairs at 2.46 Å and none of the Fe1–Fe2 pairs at 2.55 Å", "energy_meV_per_magnetic_atom": 207}]}, "measured": ["Measured on Fe3B (phase not stated): saturation magnetisation 1.558 T (293 K).", "Measured on Fe3B (phase not stated): saturation magnetisation 1.6 T (298 K).", "Measured on Fe3B (tetragonal, I-4): saturation magnetisation 1.61 T (298 K)."], "structure": {"cell": {"a": 8.183, "b": 2.878, "c": 6.785}, "sites": [["Fe", "4c", 0.0734, 0.25, 0.1344], ["Fe", "4c", 0.1587, 0.25, 0.7328], ["Fe", "4c", 0.3847, 0.25, 0.9518], ["B", "4c", 0.3072, 0.25, 0.4552]], "relaxed_in": "r²SCAN", "starting_structure": "a calculated one from the Open Quantum Materials Database"}, "ground_state": {"method": "r²SCAN", "program": "dft", "energy_above_hull_meV_per_atom": 80}, "notes_on_the_results": {"notes": ["By their coarse meshes of k-points, the list's energies can be several meV off.", "The polarisation is averaged over about 0.1 eV, and is negative since it favours the minority spin.", "Another structure of this formula, one from the Materials Project in space group Pnma too but with its atoms arranged differently, lies 58 meV per atom below the crystal.", "This is the lowest state found from 33 collinear starts. The list's distances and energies, per Fe, are from rougher runs with fewer k-points, on the structure relaxed from parallel spins. With the two compared states relaxed and with the full k-points, the best other state lies 97 meV per Fe higher. The list leaves out further states, from +208 up."]}}